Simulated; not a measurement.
{"conductor": "Ru (hcp)", "grain_boundary": "asymmetric 70° boundary (10 -6 -4 1)/(8 -6 -2 -9)", "guest": "O", "series": ["O at the asymmetric 70° boundary (10 -6 -4 1)/(8 -6 -2 -9) of Ru (hcp)", "3.97 guests per nm² at the asymmetric 70° boundary (10 -6 -4 1)/(8 -6 -2 -9) of Ru (hcp)"], "method_of_the_energies": "Plane-wave PAW DFT in our DFT code, at 0 K, without vibrations or spin–orbit coupling. The periodic cell has 244 atoms, and two boundaries about 16 Å apart, which an inversion makes alike. r²SCAN relaxed its atoms (to 0.015 eV/Å, on a coarser mesh, and without the program's test for saddles) and its third vector. The energies are single points on a mesh of 20 k-points in the whole zone, in a single layer along the normal, with a Gaussian smearing of 0.15 eV extrapolated to none, and with the search for lower electronic states on. Those in PBEsol and RPBE are on r²SCAN's structures, scaled evenly to each method's own bulk volume. The plane waves fade out smoothly around 540 eV in r²SCAN, 510 eV in PBEsol and 510 eV in RPBE. The segregation energy is the mean cost of moving a guest to the boundary from the perfect crystal, so a negative one favours the boundary. In the perfect crystal the guest has the lowest of 3 forms that r²SCAN relaxed, in holes that a learned potential proposed or in an atom's place. That cell is fixed, and has 144 sites and 66 k-points. Any of the host's atoms that are gained or lost count at the bulk's energy. The clean boundary has the same cutoffs and k-points.", "method_of_the_resistance": "Landauer transmission at zero bias between two semi-infinite perfect crystals, from plane-wave PAW DFT in our DFT code, in r²SCAN, PBEsol and LAK (the meta-GGA of Lebeda, Aschebrock and Kümmel), all on one structure. The junction's potential comes from a slab of 347 atoms, with about 15 Å or more of each crystal, k-points that span 38 Å or more, a Gaussian smearing of 0.1 eV and no search for lower electronic states. Each crystal's potential comes from a bulk run of its own. The plane waves fade out smoothly around 540 eV in r²SCAN, 510 eV in PBEsol and 570 eV in LAK. The conductance per area, G, is averaged over the electrons' energies at 300 K, with the atoms at rest, and is summed over 52 inequivalent k-points in r²SCAN, on a fixed mesh of 10×10. With G₁ and G₂ the perfect crystals' ballistic conductances, the specific resistance is 1/G − (1/G₁ + 1/G₂)/2, a formula that takes the arriving electrons' directions to be randomised. 1 fΩ m² is 10⁻¹⁵ Ω m². The junction is one boundary of the periodic cell, cut midway to the next on each side, and not relaxed again. The program's second, refined self-consistent run was left out.", "structure_found_by": "The clean boundary is the lowest that r²SCAN relaxed after a search on learned potentials. Each of its repeats was given 4 guests. 2 independent searches, and one more from their best, made 4,869 trials on the learned NEP89 and PET-MAD-XS, many with annealing, that varied the guests' places and the host's atoms. The learned PET-MAD ranked the best, and another learned potential annealed the lowest again. r²SCAN relaxed 10 candidates, and this is the lowest that ended soundly, as the relaxation's mesh ranked them. No larger repeat was tried, and the search kept the boundary to a layer about 10 Å thick. The host could rebuild, so the added resistance includes any change of the host's own form, and the segregation energy any gain that the clean boundary's search had missed.", "tests": "For three lone O and C atoms at such boundaries in Ru and Cu, finer meshes at the boundary changed the segregation energy by at most 0.025 eV (2.5%). A finer sum over k-points, with 15 Å of each crystal in place of 11, changed the added resistance by at most 3% of itself. Thicker grains weren't tested with a guest. Without one, grains about 1.7 times as thick changed the resistance by 7% in MoSi2, by 4% in Cu and by under 2% in seven other conductors. On 15 ordered grain boundaries in 11 conductors, 25 Å of each crystal in the slab changed the resistance by at most 0.5%. As a second code, SIESTA with TBtrans repeated 21 of our smaller general boundaries and faults in PBEsol, on the same structures and by the same formula. Of those, 9 had guests, and all were drawn at random. Our DFT code's whole resistance differed from SIESTA's by a median 0.9%, and by at most 19%.", "lab_check": "We found no usable measurement of what a known amount of an impurity adds to a boundary's resistance. On elemental metals' clean boundaries this method missed its lab check, as in earlier studies, since real polycrystals resisted up to several times as much. These energies haven't been compared with measurements.", "geometry": {"chosen": "At random, from the boundaries with unlike planes on the two sides that fit a small periodic cell, are turned by over 15° and lie over 10° from a symmetric one. It stands for a general boundary, but isn't a draw from a real film's.", "lower grain": {"plane": "(10 -6 -4 1)", "along_x": "[0 -1 1 -2]"}, "upper grain": {"plane": "(8 -6 -2 -9)", "along_x": "[-2 -5 7 0]"}, "disorientation_deg": 70, "that_smallest_equivalent_rotation's_axis_from_the_boundary's_normal_deg": 36, "largest_strain_of_either_grain_in_the_plane_percent": 0.14, "r²SCAN_lattice_constants_A": [2.704, 2.704, 4.262]}, "doubts": ["Some of these results are doubtful; see the notes after them."], "guests_per_nm2": 3.97, "segregation_energy_eV": {"r²SCAN": -2.78, "PBEsol": -2.84, "RPBE": -2.62}, "resistance": {"r²SCAN": {"specific_resistance_fOhm_m2": 0.882, "conductance_per_fOhm_m2": 0.6596, "perfect_crystal's_ballistic_conductance_per_fOhm_m2": {"lower grain": 1.48, "upper grain": 1.69}, "percent_of_channels_reflected": {"lower grain": 55.5, "upper grain": 60.9}, "percent_that_must_reflect_for_want_of_a_channel_at_the_same_wavevector_of_this_cell": {"lower grain": 0.0, "upper grain": 12.0}, "change_in_the_resistance_on_every_other_k_point_percent": 0.4}, "PBEsol": {"specific_resistance_fOhm_m2": 0.877, "conductance_per_fOhm_m2": 0.6605, "perfect_crystal's_ballistic_conductance_per_fOhm_m2": {"lower grain": 1.48, "upper grain": 1.68}, "percent_of_channels_reflected": {"lower grain": 55.2, "upper grain": 60.7}, "percent_that_must_reflect_for_want_of_a_channel_at_the_same_wavevector_of_this_cell": {"lower grain": 0.0, "upper grain": 13.0}, "change_in_the_resistance_on_every_other_k_point_percent": 0.4}, "LAK": {"specific_resistance_fOhm_m2": 0.897, "conductance_per_fOhm_m2": 0.6537, "perfect_crystal's_ballistic_conductance_per_fOhm_m2": {"lower grain": 1.48, "upper grain": 1.69}, "percent_of_channels_reflected": {"lower grain": 56.0, "upper grain": 61.3}, "percent_that_must_reflect_for_want_of_a_channel_at_the_same_wavevector_of_this_cell": {"lower grain": 0.0, "upper grain": 12.0}, "change_in_the_resistance_on_every_other_k_point_percent": 0.3}}, "its_range_across_methods_as_percent_of_their_mean": 2.2, "resistivity_that_one_such_boundary_across_a_line_every_10_nm_would_add_uOhm_cm": {"r²SCAN": 8.82, "PBEsol": 8.77, "LAK": 8.97}, "the_clean_boundary": {"r²SCAN_energy_J_m2": 2.21, "specific_resistance_fOhm_m2": {"r²SCAN": 0.76, "PBEsol": 0.763, "LAK": 0.765}}, "added_resistance": {"fOhm_m2": {"r²SCAN": 0.123, "PBEsol": 0.115, "LAK": 0.132}, "as_percent_of_the_clean": {"r²SCAN": 16.2, "PBEsol": 15.0, "LAK": 17.2}, "agreement": "Every method has the resistance rise.", "fOhm_m2_on_every_other_k_point": {"r²SCAN": 0.124, "PBEsol": 0.118, "LAK": 0.131}}, "the_boundary": {"about": "In r²SCAN, against the perfect crystal with as many atoms. An atom is disturbed if its dozen or so nearest neighbours lie, as a root mean square, over 0.26 Å from their places on either side. Those counts, the distances and the holes are of the host's atoms alone. A guest's neighbours reach to 1.25 times its shortest bond to another element, allowing for the atoms' sizes.", "guests": [{"height_over_the_boundary's_plane_A": 0.3, "neighbours_A": [["Ru", 1.98], ["Ru", 2.04], ["Ru", 2.05], ["Ru", 2.13]], "Voronoi_volume_A3": 11.4, "Bader_charge_e": -1.0}, {"height_over_the_boundary's_plane_A": 0.8, "neighbours_A": [["Ru", 1.99], ["Ru", 2.0], ["Ru", 2.07], ["Ru", 2.08]], "Voronoi_volume_A3": 11.7, "Bader_charge_e": -0.98}, {"height_over_the_boundary's_plane_A": 0.7, "neighbours_A": [["Ru", 2.02], ["Ru", 2.04], ["Ru", 2.08], ["Ru", 2.1]], "Voronoi_volume_A3": 12.3, "Bader_charge_e": -0.98}, {"height_over_the_boundary's_plane_A": -0.5, "neighbours_A": [["Ru", 2.06], ["Ru", 2.08], ["Ru", 2.15], ["Ru", 2.18]], "Voronoi_volume_A3": 12.3, "Bader_charge_e": -0.98}], "the_guest_in_the_bulk": {"sort": "an added atom", "neighbours_A": [["Ru", 1.88], ["Ru", 1.91], ["Ru", 1.91], ["Ru", 1.91]], "Voronoi_volume_A3": 9.9, "Bader_charge_e": -0.98}, "with_the_guests": {"repeat's_area_A2": 100.7, "excess_volume_A3_per_A2": 0.55, "disturbed_atoms_per_nm2": 35.7, "thickness_of_their_layer_A": 6.1, "change_in_pairs_within_3.24_A_per_nm2": {"Ru–Ru": -25.8}, "shortest_distances_A": {"Ru–Ru": {"here": 2.4, "in_the_bulk": 2.64}}, "roomiest_hole's_distance_to_its_atoms_A": {"here": 2.28, "in_the_bulk": 1.89}}, "clean": {"repeat's_area_A2": 100.7, "excess_volume_A3_per_A2": 0.29, "disturbed_atoms_per_nm2": 38.7, "thickness_of_their_layer_A": 6.9, "change_in_pairs_within_3.24_A_per_nm2": {"Ru–Ru": -16.9}, "shortest_distances_A": {"Ru–Ru": {"here": 2.39, "in_the_bulk": 2.64}}, "roomiest_hole's_distance_to_its_atoms_A": {"here": 2.11, "in_the_bulk": 1.89}}}, "structure": {"repeat_in_the_plane_A": [[9.7382, 0.0, 0.0], [4.1066, 10.3436, 0.0]], "lower_crystal": {"fills_the_heights_below_A": -0.134, "vectors_A": [[-9.7382, 0.0, 0.0], [-4.1066, -10.3436, 0.0], [-3.7427, -2.0334, 0.2681]], "atoms_A": [["Ru", 5.054, 1.687, -1.586], ["Ru", 3.558, 0.169, -0.022]]}, "atoms_between_A": [["Ru", 3.563, 0.164, -0.022], ["Ru", 10.282, 10.18, 0.022], ["Ru", 3.918, 8.477, 0.252], ["Ru", 6.54, 8.143, 0.289], ["Ru", 9.917, 6.444, 0.514], ["Ru", 2.803, 6.111, 0.558], ["Ru", 6.173, 4.414, 0.778], ["Ru", 8.795, 4.075, 0.814], ["Ru", 2.438, 2.377, 1.043], ["Ru", 5.058, 2.035, 1.087], ["Ru", 8.42, 0.343, 1.292], ["Ru", 1.316, -0.003, 1.361], ["Ru", 8.786, 8.659, 1.585], ["Ru", 11.408, 8.319, 1.629], ["Ru", 5.042, 6.631, 1.878], ["Ru", 7.671, 6.283, 1.895], ["Ru", 11.05, 4.596, 2.111], ["Ru", 3.926, 4.254, 2.158], ["Ru", 7.303, 2.549, 2.396], ["Ru", 9.931, 2.212, 2.407], ["Ru", 3.556, 0.529, 2.681], ["Ru", 6.174, 0.177, 2.723], ["Ru", 3.918, 8.83, 2.952], ["Ru", 6.547, 8.495, 3.001], ["Ru", 9.909, 6.819, 3.206], ["Ru", 2.78, 6.474, 3.251], ["Ru", 8.807, 4.41, 3.468], ["Ru", 6.186, 4.764, 3.475], ["Ru", 2.439, 2.731, 3.73], ["Ru", 5.051, 2.405, 3.782], ["Ru", 8.44, 0.689, 3.969], ["Ru", 1.322, 0.364, 4.026], ["Ru", 8.784, 9.021, 4.316], ["Ru", 11.402, 8.696, 4.332], ["Ru", 5.047, 6.933, 4.509], ["Ru", 7.652, 6.642, 4.584], ["Ru", 3.939, 4.59, 4.814], ["Ru", 11.056, 4.937, 4.817], ["Ru", 9.953, 2.562, 5.037], ["Ru", 7.311, 2.895, 5.094], ["Ru", 3.542, 0.86, 5.367], ["Ru", 6.143, 0.573, 5.387], ["Ru", 3.969, 9.091, 5.604], ["Ru", 6.547, 8.813, 5.66], ["Ru", 9.932, 7.15, 5.826], ["Ru", 12.44, 6.868, 5.963], ["Ru", 8.798, 4.823, 6.026], ["Ru", 6.181, 5.205, 6.222], ["Ru", 5.026, 2.828, 6.36], ["Ru", 8.489, 0.927, 6.476], ["Ru", 2.364, 3.073, 6.489], ["Ru", 1.399, 0.645, 6.748], ["Ru", 11.376, 9.0, 7.0], ["Ru", 8.758, 9.469, 7.003], ["O", 5.244, 8.436, 7.241], ["Ru", 7.852, 6.953, 7.274], ["Ru", 3.726, 5.143, 7.276], ["Ru", 10.821, 5.217, 7.553], ["Ru", 9.656, 2.822, 7.578], ["Ru", 6.985, 2.365, 7.94], ["O", 12.773, 10.036, 8.087], ["Ru", 8.009, 4.681, 8.358], ["Ru", 4.212, 1.893, 8.481], ["O", 10.179, 9.676, 8.508], ["O", 7.81, 8.482, 8.569], ["Ru", 5.209, 6.908, 8.627], ["Ru", 5.501, 4.295, 8.792], ["Ru", 6.121, 9.479, 8.899], ["Ru", 1.659, 1.673, 9.052], ["Ru", 12.264, 6.59, 9.151], ["Ru", 2.797, 3.941, 9.265], ["Ru", 8.815, 1.271, 9.514], ["Ru", 3.624, 8.946, 9.632], ["Ru", 9.595, 6.202, 9.741], ["Ru", 9.963, 3.608, 9.92], ["Ru", 6.158, 0.862, 9.942], ["Ru", 10.703, 8.588, 10.127], ["Ru", 6.908, 5.827, 10.363], ["Ru", 7.323, 3.161, 10.383], ["Ru", 8.078, 8.22, 10.608], ["Ru", 3.582, 0.506, 10.621], ["Ru", 4.324, 5.498, 10.795], ["Ru", 4.698, 2.821, 10.869], ["Ru", 1.0, 0.135, 11.111], ["Ru", 5.442, 7.854, 11.129], ["Ru", 11.455, 5.149, 11.352], ["Ru", 2.098, 2.512, 11.502], ["Ru", 12.57, 7.513, 11.655], ["Ru", 12.191, 10.096, 11.672], ["Ru", 8.832, 4.785, 11.923], ["Ru", 9.205, 2.114, 11.986], ["Ru", 9.54, 9.733, 12.18], ["Ru", 9.942, 7.147, 12.186], ["Ru", 6.211, 4.392, 12.453], ["Ru", 6.572, 1.741, 12.487], ["Ru", 6.94, 9.349, 12.712], ["Ru", 7.336, 6.766, 12.763], ["Ru", 3.599, 4.021, 12.995], ["Ru", 3.966, 1.389, 13.051], ["Ru", 4.322, 9.008, 13.261], ["Ru", 4.711, 6.394, 13.28], ["Ru", 10.694, 3.659, 13.54], ["Ru", 1.334, 1.033, 13.583], ["Ru", 11.447, 8.633, 13.787], ["Ru", 11.822, 6.016, 13.841], ["Ru", 8.071, 3.277, 14.059], ["Ru", 8.457, 0.658, 14.115], ["Ru", 8.828, 8.268, 14.327], ["Ru", 9.201, 5.657, 14.375], ["Ru", 5.461, 2.903, 14.594], ["Ru", 5.835, 0.287, 14.642], ["Ru", 6.202, 7.896, 14.862], ["Ru", 6.571, 5.289, 14.908], ["Ru", 2.836, 2.548, 15.133], ["Ru", 7.321, 10.262, 15.18], ["Ru", 3.581, 7.526, 15.395], ["Ru", 3.96, 4.916, 15.44], ["Ru", 9.953, 2.178, 15.677], ["Ru", 4.702, 9.9, 15.714], ["Ru", 10.696, 7.163, 15.933], ["Ru", 11.07, 4.551, 15.977], ["Ru", 7.331, 1.802, 16.205], ["Ru", 11.817, 9.533, 16.252]], "upper_crystal": {"fills_the_heights_above_A": 16.36, "vectors_A": [[-9.7382, 0.0, 0.0], [-4.1066, -10.3436, 0.0], [0.7426, 4.988, 0.2679]], "atoms_A": [["Ru", 8.074, 6.794, 16.472], ["Ru", 8.451, 4.177, 16.516]]}}, "notes_on_the_results": {"doubts": ["The host has changed its form, which the added resistance includes. With the guests taken out again, r²SCAN relaxes it to 0.50 eV a repeat above the clean form, where it has 0.733 fΩ m² against the clean form's 0.76.", "Fewer than two of the independent searches ended on a form that r²SCAN puts within 0.03 J/m² of this one, so a lower one may well exist."]}, "run_times": ["search for the boundary's low forms, on the learned potentials NEP89, PET-MAD-XS and PET-MAD, 3 runs: 3,666 to 3,799 s each on 32 vCPUs (AMD EPYC, Intel Xeon).", "anneals by molecular dynamics, and relaxations with a learned potential, and not DFT (244 atoms): 504 s on one shared H100.", "r²SCAN relaxation of a form of the boundary, in our DFT code, 10 runs (244 atoms): 18 to 41 s each on one H200.", "r²SCAN single points of the grains' perfect crystals, in our DFT code, 2 runs (2 atoms): 10 to 12 s each on one H200.", "r²SCAN relaxation of the clean boundary, in our DFT code (236 atoms): 16 s on one H200.", "relaxations of the guest in the perfect crystal's holes, on the learned potential PET-MAD (145 atoms): 95 s on 16 vCPUs (Intel Xeon).", "r²SCAN relaxation of the guest in the perfect crystal, in our DFT code, 3 runs (144 to 145 atoms): 184 to 344 s each on 16 vCPUs (AMD EPYC).", "r²SCAN single point of the perfect supercell, in our DFT code (144 atoms): 56 s on 16 vCPUs (AMD EPYC).", "r²SCAN single point of the guest in the perfect crystal, in our DFT code (145 atoms): 90 s on one H200.", "r²SCAN single point of the perfect supercell, in our DFT code (144 atoms): 72 s on one H200.", "PBEsol relaxation of the bulk, in our DFT code (2 atoms): 8 s on 16 vCPUs (AMD EPYC).", "PBEsol single point of the guest in the perfect crystal, in our DFT code (145 atoms): 56 s on one H200.", "PBEsol single point of the perfect supercell, in our DFT code (144 atoms): 40 s on one H200.", "RPBE relaxation of the bulk, in our DFT code (2 atoms): 9 s on 16 vCPUs (AMD EPYC).", "RPBE single point of the guest in the perfect crystal, in our DFT code (145 atoms): 57 s on one H200.", "RPBE single point of the perfect supercell, in our DFT code (144 atoms): 44 s on one H200.", "r²SCAN single point of the bicrystal with its guests, in our DFT code (244 atoms): 96 s on one H200.", "PBEsol single point of the bicrystal with its guests, in our DFT code (244 atoms): 62 s on one H200.", "PBEsol single points of the grains' perfect crystals, in our DFT code (2 atoms): 13 s on one H200.", "RPBE single point of the bicrystal with its guests, in our DFT code (244 atoms): 82 s on one H200.", "RPBE single points of the grains' perfect crystals, in our DFT code (2 atoms): 9 s on one H200.", "r²SCAN single point of the bicrystal, in our DFT code (236 atoms): 90 s on one H200.", "PBEsol single point of the bicrystal, in our DFT code (236 atoms): 50 s on one H200.", "RPBE single point of the bicrystal, in our DFT code (236 atoms): 46 s on one H200.", "r²SCAN transmission in our DFT code, 3 runs (343 to 347 atoms): 297 to 320 s each on one H200.", "PBEsol transmission in our DFT code, 2 runs (343 to 347 atoms): 279 s each on one H200.", "LAK transmission in our DFT code, 2 runs (343 to 347 atoms): 324 to 375 s each on one H200.", "r²SCAN relaxation of the boundary with its guests taken out again, in our DFT code (236 atoms): 28 s on one H200."]}